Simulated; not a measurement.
{"material": "amorphous W₅₈Ir₂₅Fe₁₇", "nominal_atomic_percent": {"Fe": 17.0, "Ir": 25.0, "W": 58.0}, "how_its_cells_were_made": "The learned potential PET-OMat-S 1.0 cooled 6 melts of about 100 atoms (starting temperature 2800 to 3200 K) at 22 to 68 K/ps, with its pressure corrected to DFT's, to 45% of their starting temperature, and then to 300 K in a few ps. VASP, in r²SCAN at one k-point, with collinear spin from a ferromagnetic start, then relaxed each glass's atoms and volume at 0 K. So fast a quench leaves more disorder than a real glass has, and the composition may really crystallise or unmix.", "cell": "Number 2 of 4. One cell's values scatter about the glass's.", "atoms_in_the_cell": {"Fe": 17, "Ir": 24, "W": 57}, "structure": {"method": "A learned potential's quench, relaxed in r²SCAN by VASP.", "cubic_cell_side_angstrom": 11.393, "positions_angstrom": {"Fe": [[6.7, 2.03, 2.8], [4.94, 7.8, 6.0], [3.93, 6.25, 4.44], [7.15, 4.54, 6.36], [10.64, 3.17, 0.22], [5.24, 5.35, 2.55], [8.82, 0.19, 6.12], [8.41, 8.45, 4.52], [6.82, 6.75, 7.38], [1.79, 8.34, 8.79], [4.79, 5.49, 6.61], [6.6, 1.67, 0.4], [5.67, 10.41, 9.03], [9.3, 3.99, 5.52], [8.77, 2.68, 1.52], [4.25, 6.93, 8.4], [6.87, 10.81, 11.02]], "Ir": [[9.02, 7.76, 8.79], [1.91, 10.95, 8.83], [7.24, 2.25, 5.33], [5.01, 10.18, 5.17], [9.77, 7.9, 1.98], [1.52, 2.82, 1.42], [3.88, 8.64, 10.21], [9.86, 9.39, 6.64], [7.62, 9.3, 2.4], [3.49, 9.36, 1.62], [5.21, 2.97, 7.24], [1.1, 8.03, 1.92], [9.76, 10.37, 3.63], [11.35, 0.18, 5.34], [11.39, 5.36, 5.7], [6.79, 1.42, 9.23], [8.94, 4.91, 8.12], [0.95, 4.81, 8.01], [4.18, 0.89, 8.55], [5.87, 8.54, 0.57], [10.65, 2.88, 8.95], [2.0, 0.24, 1.34], [3.24, 11.16, 3.55], [6.81, 6.44, 4.65]], "W": [[6.1, 0.4, 6.87], [10.77, 10.22, 0.9], [2.09, 6.44, 10.33], [2.89, 1.79, 10.67], [5.31, 4.04, 4.65], [0.02, 2.73, 6.22], [10.8, 9.78, 9.36], [10.82, 0.46, 7.87], [8.36, 0.22, 1.67], [6.6, 4.14, 0.89], [0.39, 0.95, 10.62], [0.78, 5.43, 1.29], [4.69, 1.58, 4.62], [2.91, 4.09, 3.22], [10.89, 1.22, 1.91], [8.51, 2.22, 7.63], [4.19, 1.99, 1.82], [1.34, 3.79, 10.38], [2.76, 8.73, 4.64], [1.64, 9.61, 11.11], [7.12, 9.14, 6.64], [11.36, 7.22, 7.77], [9.4, 5.19, 1.14], [2.65, 3.58, 5.83], [1.58, 1.72, 3.97], [3.43, 4.6, 8.63], [7.82, 4.24, 3.36], [7.2, 11.17, 4.24], [7.31, 6.74, 1.91], [6.31, 4.94, 8.92], [10.96, 3.81, 3.18], [7.88, 6.32, 10.62], [3.86, 9.52, 7.55], [8.55, 9.11, 11.17], [2.37, 6.76, 6.56], [11.24, 8.08, 4.78], [3.39, 6.8, 1.85], [5.55, 11.06, 2.17], [8.33, 3.44, 10.38], [1.14, 9.55, 6.66], [1.84, 2.14, 8.14], [8.22, 10.56, 8.59], [10.58, 5.34, 10.05], [5.07, 3.05, 10.24], [6.42, 8.2, 9.33], [3.55, 4.41, 0.53], [5.39, 8.23, 3.34], [9.61, 6.1, 3.77], [0.91, 10.17, 3.24], [11.0, 7.69, 11.0], [9.21, 0.77, 10.56], [9.41, 1.74, 4.05], [5.0, 6.23, 10.87], [2.8, 0.33, 6.17], [9.06, 6.77, 6.25], [4.38, 11.1, 11.17], [1.48, 6.14, 3.86]]}}, "density": {"method": "The volume that VASP's r²SCAN gave after the learned potential's quench.", "known_error": "Against 31 measured amorphous metals it was 3% high on average, and its root-mean-square error in a change was 9%.", "g_per_cm3": 18.0}}